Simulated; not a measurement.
{"formula": "CaLa2GeO6", "space_group": "R-3", "property": "spin–orbit splittings at the band edges", "method": {"name": "r²SCAN with spin–orbit coupling", "program": "dft", "known_error": "In our tests on 11 semiconductors with no atom heavier than tellurium, r²SCAN's split-off energies were typically 5% under the measured ones (in Carrier and Wei, arXiv:cond-mat/0403409), while its gaps are usually too narrow, and its spin splittings have had only one test against measurement (Sakano et al., arXiv:1205.3005)."}, "notes": ["The bands, and so the gap, were made self-consistent with spin–orbit coupling, with no atom moved.", "The crystal has an inversion, which with time reversal keeps every level twofold, so no band's spins are split.", "Coordinates of k are in the reciprocal axes of the conventional cell.", "The remaining notes are on the crystal's structure and ground state.", "The gap in r²SCAN is typically 20 to 30% too narrow, by our tests."], "structure": {"cell": {"a": 5.782, "c": 13.588}, "sites": [["Ca", "3a", 0, 0, 0], ["La", "6c", 0, 0, 0.2573], ["Ge", "3b", 0, 0, 0.5], ["O", "18f", 0.039, 0.4316, 0.2473]], "relaxed_in": "r²SCAN", "starting_structure": "a calculated one from the Alexandria database"}, "values": {"r²SCAN_gap_without_the_coupling_eV": 4.84, "r²SCAN_gap_with_the_coupling_eV": 4.84, "valence_top_at": "zone-boundary point k = (0.5, 0, 0.5)", "conduction_bottom_at": "zone-boundary point k = (0, 0.5, 1)", "valence_spin_splitting_meV": 0, "valence_spin_splitting_coefficient_α_eV_Å": 0, "conduction_spin_splitting_meV": 0, "conduction_spin_splitting_coefficient_α_eV_Å": 0}, "ground_state": {"method": "r²SCAN", "program": "dft", "energy_above_hull_meV_per_atom": 58, "magnetic_order": "none"}, "notes_on_the_results": {"notes": ["Without the coupling, neither edge is a threefold level that lies clear of the other bands, so no split-off energy is given."]}, "run_times": {"this_property": ["r²SCAN+SOC single point with band energies (10 atoms, 4×4×4 k-mesh, with a search for the band edges over many further k-points): 10 s on 16 vCPUs (Intel Xeon)."]}}